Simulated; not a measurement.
{"material": "amorphous SnTiO₄ on 4H-SiC", "family": "amorphous insulators on GaN and silicon carbide", "design": {"channel": "4H-SiC", "host": "Ti", "guest": "Sn", "share": 0.5, "nitrogen": 0}, "what": "one cell of amorphous SnTiO₄", "formula": "Sn18Ti18O72", "method": "Quenched from the melt with the learned potential PET-MAD, which also gave the vibrations, and relaxed with its cell in r²SCAN (our DFT code). The gap with vibrations is from one snapshot, so its difference from the gap at rest is noisy. A gap is at Γ. It passes over one filled level for every 20 anions, and up to as many empty ones that are spread over fewer than ten atoms. The optical permittivity is from r²SCAN in VASP.", "check_against_measurements": {"summary": "Barriers for holes were compared with 18 photoemission values from three groups, mostly of simple oxides on GaN. A change of insulator within one group's values was 0.63 eV off, against 1.03 eV for predicting no change, but among the metal oxides alone it was hardly better than predicting no change. Barriers for electrons failed the same check (1.6 eV off, no better than no change), and oxynitrides, the interface's own dipole and the other properties are unchecked.", "properties": {"barrier for holes": {"bar": "missed, with an error in a change of 0.63 eV, where 0.5 was allowed and predicting no change gives 1.03", "least_change_taken_as_resolved": "0.65 eV"}}, "failed": {"barrier for electrons": "an error in a change of 1.63 eV, against a bar of 0.50 and 1.60 for predicting no change"}}, "known_limit": "Against 12 measured cases on GaN and SiC, ten of this method's conduction edges were within about 0.8 eV, as often high as low. MgO's was about 3 eV too low, and that of an oxide of Al and Ti 1.5 eV too high. So a change in the barrier for electrons between insulators was no better than predicting none.", "caveats": ["By our own rule, a cell is partly crystallised if its cations' strongest Bragg peak is over half a perfect crystal's. Glassy ones have 0.15 to 0.4 of it, and some lie between.", "The hybrid's gaps of these glasses can miss those of real films by about 2 eV either way. Silica's is 9.9 eV against a measured 8.9 (Afanas'ev and Stesmans, 2000), and MgO's barriers on GaN are 2.3 eV for holes and 0.1 for electrons, against a measured 1.2 and 2.8 (Supardan and colleagues, 2019)."], "quench_ps": 15.0, "partly_crystallised": false, "density_g_cm3": 4.661, "optical_permittivity_zz": 4.276, "gap_ev": {"r2scan": 3.011, "hse06": 4.06, "dielectric_dependent_pbe0": 4.656, "dielectric_dependent_pbe0_with_vibrations": 4.461}, "cations": {"Sn": {"anions_around": 5.556, "median_bond_angstrom": 2.051}, "Ti": {"anions_around": 5.667, "median_bond_angstrom": 1.955}}, "largest_force_left_ev_angstrom": 0.024, "structure_from_learned_potential": {"lattice_angstrom": [[11.447, 0.0, 0.0], [0.0, 11.447, 0.0], [0.0, 0.0, 11.447]], "sites_fractional": [["Ti", 0.802, 0.5482, 0.8049], ["O", 0.381, 0.3012, 0.299], ["O", 0.2916, 0.169, 0.011], ["Ti", 0.5196, 0.4792, 0.9275], ["Sn", 0.1342, 0.5573, 0.3129], ["Ti", 0.5343, 0.2499, 0.2543], ["O", 0.9877, 0.3417, 0.2624], ["Ti", 0.8839, 0.3909, 0.375], ["Sn", 0.5634, 0.7598, 0.0898], ["O", 0.7193, 0.8203, 0.0372], ["Sn", 0.0931, 0.4657, 0.7908], ["O", 0.9999, 0.7924, 0.0052], ["O", 0.0492, 0.9596, 0.4385], ["Sn", 0.4385, 0.1783, 0.6431], ["Sn", 0.1586, 0.7619, 0.953], ["Sn", 0.8605, 0.7105, 0.0556], ["Ti", 0.76, 0.7604, 0.3309], ["O", 0.2428, 0.5138, 0.678], ["Sn", 0.2201, 0.6956, 0.6812], ["O", 0.243, 0.0437, 0.1782], ["O", 0.6703, 0.4639, 0.8709], ["O", 0.2715, 0.6579, 0.0319], ["O", 0.2091, 0.4308, 0.4056], ["Ti", 0.7402, 0.0421, 0.7212], ["O", 0.4849, 0.8623, 0.4773], ["O", 0.6298, 0.1474, 0.3261], ["Sn", 0.9127, 0.2915, 0.6322], ["O", 0.3983, 0.7336, 0.6821], ["O", 0.0714, 0.6782, 0.5798], ["O", 0.5892, 0.359, 0.1506], ["O", 0.7904, 0.6898, 0.8823], ["O", 0.2061, 0.9233, 0.0106], ["O", 0.538, 0.3368, 0.6467], ["O", 0.6246, 0.7879, 0.7005], ["Ti", 0.1407, 0.0196, 0.3195], ["O", 0.4531, 0.8712, 0.1519], ["O", 0.7979, 0.2927, 0.4894], ["O", 0.436, 0.003, 0.9107], ["O", 0.322, 0.5456, 0.2546], ["Sn", 0.5224, 0.7056, 0.5619], ["O", 0.8316, 0.6403, 0.6667], ["O", 0.7603, 0.2284, 0.8919], ["O", 0.189, 0.1779, 0.3392], ["O", 0.2247, 0.356, 0.1477], ["Ti", 0.0938, 0.0351, 0.0713], ["O", 0.549, 0.4096, 0.3962], ["O", 0.7661, 0.3835, 0.6971], ["O", 0.7027, 0.9032, 0.3182], ["O", 0.9838, 0.5296, 0.3949], ["Sn", 0.3731, 0.0027, 0.0671], ["O", 0.8153, 0.5463, 0.0747], ["O", 0.6434, 0.6729, 0.238], ["Sn", 0.6631, 0.4147, 0.5373], ["O", 0.1008, 0.1908, 0.1275], ["O", 0.2691, 0.9443, 0.3673], ["Ti", 0.9353, 0.5852, 0.548], ["O", 0.9881, 0.0801, 0.9527], ["O", 0.5572, 0.5873, 0.0511], ["O", 0.6112, 0.1507, 0.7145], ["O", 0.7162, 0.9767, 0.5632], ["O", 0.4111, 0.9928, 0.6814], ["O", 0.1017, 0.5258, 0.1438], ["Sn", 0.7773, 0.8019, 0.6014], ["O", 0.0351, 0.9745, 0.1995], ["O", 0.3895, 0.4305, 0.0241], ["O", 0.7685, 0.42, 0.284], ["O", 0.1171, 0.6428, 0.8202], ["O", 0.8735, 0.7382, 0.2284], ["Ti", 0.3863, 0.4497, 0.3879], ["Ti", 0.6525, 0.2955, 0.8056], ["Ti", 0.2768, 0.2115, 0.1927], ["Ti", 0.0551, 0.3459, 0.1225], ["O", 0.2497, 0.8194, 0.813], ["O", 0.6787, 0.9845, 0.8604], ["Sn", 0.677, 0.5073, 0.1673], ["Ti", 0.4082, 0.4632, 0.6493], ["O", 0.9323, 0.5005, 0.8597], ["Sn", 0.4197, 0.869, 0.805], ["O", 0.0274, 0.2688, 0.5047], ["Sn", 0.1981, 0.2699, 0.4874], ["O", 0.4702, 0.0939, 0.4873], ["O", 0.3567, 0.347, 0.5291], ["O", 0.9502, 0.3149, 0.0073], ["Sn", 0.3285, 0.3021, 0.9132], ["O", 0.8241, 0.8897, 0.7424], ["O", 0.5706, 0.5449, 0.6222], ["Sn", 0.3366, 0.9616, 0.5228], ["O", 0.0207, 0.2921, 0.7776], ["O", 0.4341, 0.5146, 0.8052], ["O", 0.2671, 0.131, 0.5738], ["O", 0.8658, 0.1399, 0.7153], ["O", 0.8011, 0.5111, 0.4853], ["O", 0.6763, 0.7214, 0.4778], ["O", 0.3371, 0.29, 0.7413], ["Ti", 0.2719, 0.5157, 0.0997], ["O", 0.5353, 0.7801, 0.9076], ["O", 0.4429, 0.1448, 0.1668], ["O", 0.1858, 0.409, 0.9267], ["Ti", 0.074, 0.8058, 0.4652], ["Ti", 0.9261, 0.2103, 0.8934], ["Sn", 0.607, 0.0022, 0.4248], ["O", 0.8969, 0.7652, 0.4716], ["O", 0.2133, 0.8366, 0.5673], ["O", 0.3961, 0.5714, 0.503], ["O", 0.517, 0.3095, 0.8957], ["O", 0.9945, 0.465, 0.6352], ["O", 0.1304, 0.7271, 0.3431], ["Ti", 0.6942, 0.829, 0.8554]]}, "structure_after_r2scan": {"lattice_angstrom": [[11.252, -0.118, -0.183], [-0.118, 11.202, 0.16], [-0.183, 0.16, 11.737]], "sites_fractional": [["Ti", 0.8042, 0.5428, 0.8044], ["O", 0.4011, 0.3028, 0.2879], ["O", 0.2637, 0.1578, 0.0088], ["Ti", 0.5333, 0.4543, 0.9583], ["Sn", 0.1284, 0.5587, 0.3066], ["Ti", 0.5416, 0.2524, 0.2294], ["O", 0.9714, 0.3287, 0.2759], ["Ti", 0.8728, 0.3851, 0.385], ["Sn", 0.5683, 0.7636, 0.0826], ["O", 0.7259, 0.8219, 0.0307], ["Sn", 0.0954, 0.469, 0.7907], ["O", 0.0042, 0.7886, 0.9966], ["O", 0.0147, 0.9644, 0.4038], ["Sn", 0.4418, 0.1797, 0.6452], ["Sn", 0.161, 0.7588, 0.9438], ["Sn", 0.8661, 0.7149, 0.0625], ["Ti", 0.7638, 0.769, 0.3347], ["O", 0.2476, 0.5208, 0.6842], ["Sn", 0.2165, 0.7069, 0.678], ["O", 0.2602, 0.0362, 0.1888], ["O", 0.6737, 0.4536, 0.8779], ["O", 0.2672, 0.6483, 0.0257], ["O", 0.2091, 0.4316, 0.3973], ["Ti", 0.7457, 0.039, 0.7197], ["O", 0.4753, 0.8771, 0.4683], ["O", 0.6273, 0.1524, 0.3196], ["Sn", 0.9161, 0.2955, 0.6367], ["O", 0.395, 0.739, 0.6772], ["O", 0.0823, 0.6842, 0.559], ["O", 0.6003, 0.3689, 0.1218], ["O", 0.7918, 0.6818, 0.8859], ["O", 0.214, 0.9177, 0.0104], ["O", 0.5412, 0.3363, 0.6621], ["O", 0.623, 0.7836, 0.6973], ["Ti", 0.114, 0.0299, 0.2987], ["O", 0.4599, 0.8733, 0.1423], ["O", 0.7903, 0.2921, 0.5031], ["O", 0.4349, 0.0123, 0.906], ["O", 0.3176, 0.5426, 0.2437], ["Sn", 0.5081, 0.7125, 0.5517], ["O", 0.8359, 0.6371, 0.6661], ["O", 0.7691, 0.2197, 0.8929], ["O", 0.2073, 0.1759, 0.3492], ["O", 0.2134, 0.3414, 0.1479], ["Ti", 0.1057, 0.032, 0.0631], ["O", 0.5479, 0.4345, 0.4108], ["O", 0.7676, 0.3865, 0.7029], ["O", 0.7032, 0.913, 0.3245], ["O", 0.979, 0.5265, 0.3944], ["Sn", 0.3738, 0.0047, 0.0593], ["O", 0.828, 0.5466, 0.0943], ["O", 0.6433, 0.6793, 0.2385], ["Sn", 0.6577, 0.4231, 0.5498], ["O", 0.0884, 0.1639, 0.1669], ["O", 0.2265, 0.9323, 0.3817], ["Ti", 0.9371, 0.594, 0.5408], ["O", 0.9983, 0.0721, 0.9463], ["O", 0.5629, 0.588, 0.0523], ["O", 0.6166, 0.1471, 0.7165], ["O", 0.7158, 0.9804, 0.5628], ["O", 0.4191, 0.9953, 0.6749], ["O", 0.0908, 0.5118, 0.1465], ["Sn", 0.7741, 0.7993, 0.5982], ["O", 0.0437, 0.948, 0.1776], ["O", 0.388, 0.4108, 0.0374], ["O", 0.7475, 0.4032, 0.2952], ["O", 0.109, 0.6507, 0.8079], ["O", 0.8722, 0.752, 0.2299], ["Ti", 0.3884, 0.4684, 0.3936], ["Ti", 0.6528, 0.2882, 0.8133], ["Ti", 0.2842, 0.2059, 0.2051], ["Ti", 0.044, 0.3311, 0.1435], ["O", 0.2536, 0.8239, 0.8121], ["O", 0.6886, 0.9786, 0.8555], ["Sn", 0.6838, 0.5156, 0.1784], ["Ti", 0.4056, 0.4573, 0.6835], ["O", 0.9352, 0.4927, 0.863], ["Sn", 0.4249, 0.8762, 0.8021], ["O", 0.0261, 0.2697, 0.5102], ["Sn", 0.1988, 0.2756, 0.4882], ["O", 0.4718, 0.1094, 0.4873], ["O", 0.3576, 0.3605, 0.5348], ["O", 0.9627, 0.3033, 0.0122], ["Sn", 0.3266, 0.2928, 0.9161], ["O", 0.8282, 0.8838, 0.7371], ["O", 0.5456, 0.5466, 0.6252], ["Sn", 0.333, 0.9767, 0.5163], ["O", 0.0294, 0.2926, 0.78], ["O", 0.4395, 0.4942, 0.8311], ["O", 0.2668, 0.1348, 0.5787], ["O", 0.8747, 0.1396, 0.7192], ["O", 0.7963, 0.5146, 0.4843], ["O", 0.6646, 0.7248, 0.4769], ["O", 0.3407, 0.2889, 0.7467], ["Ti", 0.2677, 0.5037, 0.0982], ["O", 0.5363, 0.78, 0.9028], ["O", 0.4497, 0.1527, 0.1437], ["O", 0.1957, 0.4135, 0.9216], ["Ti", 0.096, 0.8265, 0.4481], ["Ti", 0.9351, 0.2079, 0.8929], ["Sn", 0.6062, 0.0111, 0.4258], ["O", 0.8888, 0.7628, 0.4702], ["O", 0.2066, 0.8601, 0.5776], ["O", 0.3876, 0.6105, 0.4616], ["O", 0.5194, 0.2857, 0.9083], ["O", 0.9977, 0.4701, 0.6356], ["O", 0.1255, 0.7282, 0.3341], ["Ti", 0.699, 0.819, 0.8467]]}, "run_times": ["r²SCAN and HSE06 on the channel's crystal in our DFT code (8 atoms): 8 s on 16 vCPUs (Intel Xeon).", "melt, quench and vibrations of the glass with PET-MAD, 6 runs (108 atoms): 1,410 to 3,450 s each on 4 vCPUs (AMD EPYC).", "r²SCAN relaxation of the glass in our DFT code, 6 runs (108 atoms): 297 to 1,171 s each on 16 vCPUs (Intel Xeon).", "levels of the glass in our DFT code, once with HSE06 and twice with dielectric-dependent PBE0, 6 runs (108 atoms): 498 to 1,029 s each on 16 vCPUs (Intel Xeon).", "melt and quench of the insulator on the channel with PET-MAD, 10 runs (282 atoms): 1,013 to 1,596 s each on 16 vCPUs (AMD EPYC, Intel Xeon).", "r²SCAN relaxation of the stack in our DFT code, 10 runs (378 atoms): 293 to 810 s each on 16 vCPUs (Intel Xeon)."]}